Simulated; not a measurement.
{"formula": "Ta3Cu", "space_group": "Cmmm", "property": "electric field gradients and quadrupole couplings", "method": {"name": "r²SCAN", "program": "dft", "known_error": "In our tests on 74 crystals, 83 quadrupole couplings of various elements lay typically 10% from the measured ones, and within 25% four times in five, though small ones can be far off."}, "notes": ["The gradients are for atoms at rest. Vzz is the tensor's principal value of largest size. A coupling is the size of eQVzz/h, for the isotope's tabulated quadrupole moment Q (Stone, IAEA, INDC(NDS)-0833, 2021). A site's number counts its element's sites in the structure's order.", "Spin–orbit coupling is left out, which can move the gradients at and beside Ta. In our tests it moved some heavy elements' by next to nothing, and Bi's in Bi₂Se₃ by over half."], "caution": "Some of these results are doubtful; see the notes after them.", "structure": {"cell": {"a": 3.481, "b": 4.321, "c": 8.769}, "sites": [["Ta", "2a", 0, 0, 0], ["Ta", "4l", 0, 0.5, 0.2681], ["Cu", "2d", 0, 0, 0.5]], "relaxed_in": "r²SCAN", "starting_structure": "a calculated one from the Alexandria database"}, "values": {"sites": {"Ta1": {"Vzz_1e21_V_per_m2": -10.9, "asymmetry": 0.12, "isotope": "181Ta", "quadrupole_coupling_size_MHz": 837, "highest_NQR_line_MHz": 179}, "Ta2": {"Vzz_1e21_V_per_m2": -9.1, "asymmetry": 0.56, "isotope": "181Ta", "quadrupole_coupling_size_MHz": 697, "highest_NQR_line_MHz": 144}, "Cu": {"Vzz_1e21_V_per_m2": -4.25, "asymmetry": 0.59, "Vzz_axis": "along c", "isotope": "63Cu", "quadrupole_coupling_size_MHz": 22.6, "highest_NQR_line_MHz": 11.9}}}, "ground_state": {"method": "r²SCAN", "program": "dft", "energy_above_hull_meV_per_atom": 75, "magnetic_order": "none"}, "notes_on_the_results": {"notes": ["By Löwdin's projections, Cu's d orbitals hold 9.64 electrons, and dxy + dx²−y² − (dxz + dyz)/2 − dz² is +0.04, with z along the axis of Vzz. These counts move charge from anions to cations, so they compare only between sites with like neighbours, and to about 0.03 electron. A positive imbalance makes Vzz more positive, but uneven p orbitals, which aren't counted, often outweigh it.", "At Ta1 and Ta2, a coarser mesh of k-points may change the gradient by up to a quarter, or by 0.04 × 10²¹ V/m² where it is small."]}, "run_times": {"this_property": ["r²SCAN single point with electric field gradients, 2 runs (4 atoms): 11 s (6,300 k-points) and 18 s (15,246 k-points) on 16 vCPUs (AMD EPYC).", "r²SCAN single point (4 atoms, 3,200 k-points): 23 s on 4 vCPUs (AMD EPYC).", "Together these used 9.3 vCPU-minutes."]}}